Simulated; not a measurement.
{"formula": "C6H15BrN3NaO3", "space_group": "P31c", "property": "dielectric response", "method": {"name": "r²SCAN perturbation theory for the field, and r²SCAN+rVV10 finite displacements for the vibrations, at 0 K", "program": "dft"}, "notes": ["Harmonic stretches of bonds to H lie several per cent above the real ones.", "Any group that turns in the real crystal, and would add to the static permittivity, is held here in one orientation.", "The indices and the reflectance, at normal incidence, hold well below the gap and above the vibrations, and the polarisability is by Clausius and Mossotti's relation. A single permittivity is a mean over directions, and the single index and the reflectance follow from the mean electronic permittivity. The principal indices are listed lowest first, and the birefringence is their spread.", "Tensors have x along a and y in the plane of a and b, and a Born tensor is that of the atom at its site's listed position, with a row for each direction of the field. An element's sites are numbered in the structure's order.", "The listed frequencies are harmonic, at Γ and transverse, with each degenerate set given once. Stability away from Γ wasn't calculated.", "The static permittivity is for a cell that keeps its shape, so it leaves out any part from a piezoelectric strain.", "The remaining notes are on the crystal's structure and ground state.", "The gap in r²SCAN+rVV10 is typically 20 to 30% too narrow, by our tests."], "structure": {"cell": {"a": 7.984, "c": 8.732}, "sites": [["Na", "2b", "1/3", "2/3", -0.0035], ["C", "6c", 0.1402, 0.4986, 0.4018], ["C", "6c", 0.1619, 0.6909, 0.3509], ["O", "6c", 0.1317, 0.6867, 0.1893], ["N", "6c", 0.0505, 0.3904, 0.8583], ["H", "6c", 0.0565, 0.2695, 0.886], ["H", "6c", 0.0601, 0.4, 0.7422], ["H", "6c", 0.0493, 0.708, 0.4087], ["H", "6c", 0.0913, 0.781, 0.166], ["H", "6c", 0.1461, 0.5043, 0.5274], ["Br", "2a", 0, 0, 0.1014]], "relaxed_in": "r²SCAN+rVV10", "starting_structure": "a measured one from the Crystallography Open Database"}, "values": {"static_permittivity": 4.09, "electronic_permittivity": 2.69, "ionic_permittivity": 1.4, "refractive_index": 1.64, "principal_refractive_indices": [1.618, 1.65, 1.65], "birefringence": 0.032, "reflectance_below_the_gap": 0.059, "electronic_polarisability_Å3_per_formula_unit": 20.7, "static_permittivity_tensor": [[4.04, 0, 0], [0, 4.04, 0], [0, 0, 4.18]], "electronic_permittivity_tensor": [[2.72, 0, 0], [0, 2.72, 0], [0, 0, 2.62]], "born_charges_e": [{"site": "Na", "mean": 1.11, "tensor": [[1.1, 0.03, 0], [-0.03, 1.1, 0], [0, 0, 1.12]]}, {"site": "C1", "mean": 0.32, "tensor": [[0.32, 0.22, 0.01], [0.17, 0.48, 0.05], [0.07, 0.15, 0.16]]}, {"site": "C2", "mean": 0.59, "tensor": [[0.42, 0.07, 0.34], [-0.03, 0.26, -0.1], [0.13, -0.06, 1.08]]}, {"site": "O", "mean": -1.09, "tensor": [[-0.99, 0.19, -0.44], [0.26, -0.91, 0.15], [-0.4, 0.2, -1.37]]}, {"site": "N", "mean": -0.79, "tensor": [[-1.05, -0.08, -0.03], [-0.07, -0.8, -0.01], [0.01, -0.01, -0.51]]}, {"site": "H1", "mean": 0.29, "tensor": [[0.25, 0.07, 0.15], [0, 0.21, -0.06], [0.1, -0.03, 0.39]]}, {"site": "H2", "mean": 0.24, "tensor": [[0.22, 0.02, 0.03], [0, 0.37, -0.02], [-0.07, -0.08, 0.13]]}, {"site": "H3", "mean": -0.07, "tensor": [[-0.2, -0.01, 0], [0.04, 0.05, 0.02], [0.11, -0.01, -0.05]]}, {"site": "H4", "mean": 0.57, "tensor": [[0.77, -0.36, 0.21], [-0.39, 0.6, -0.15], [0.28, -0.22, 0.34]]}, {"site": "H5", "mean": -0.03, "tensor": [[0.05, 0, -0.06], [-0.02, 0.04, -0.05], [-0.06, -0.04, -0.2]]}, {"site": "Br", "mean": -1.19, "tensor": [[-1.27, 0.01, 0], [-0.01, -1.27, 0], [0, 0, -1.04]]}], "infrared_active_frequencies_cm-1": [53, 71, 85, 99, 106, 107, 125, 156, 170, 195, 203, 221, 230, 261, 273, 275, 285, 288, 299, 357, 368, 389, 390, 404, 496, 502, 510, 545, 579, 580, 596, 745, 749, 778, 863, 867, 924, 942, 949, 990, 994, 1001, 1043, 1074, 1081, 1083, 1140, 1145, 1165, 1206, 1230, 1232, 1234, 1260, 1272, 1324, 1325, 1330, 1345, 1346, 1354, 1410, 1412, 1417, 1440, 1446, 1452, 1602, 1607, 1608, 2996, 2997, 3000, 3006, 3007, 3017, 3427, 3427, 3428, 3456, 3458, 3499, 3519, 3520, 3523], "permittivity_that_each_adds": [0.0, 0.21, 0.0, 0.09, 0.04, 0.15, 0.03, 0.03, 0.09, 0.02, 0.03, 0.07, 0.05, 0.01, 0.0, 0.0, 0.01, 0.06, 0.04, 0.02, 0.01, 0.09, 0.08, 0.03, 0.0, 0.02, 0.0, 0.0, 0.0, 0.03, 0.02, 0.0, 0.0, 0.01, 0.0, 0.0, 0.01, 0.0, 0.0, 0.01, 0.01, 0.04, 0.0, 0.0, 0.0, 0.01, 0.0, 0.0, 0.0, 0.0, 0.0, 0.0, 0.0, 0.0, 0.0, 0.0, 0.0, 0.0, 0.0, 0.0, 0.0, 0.0, 0.0, 0.0, 0.0, 0.0, 0.0, 0.0, 0.0, 0.0, 0.0, 0.0, 0.0, 0.0, 0.0, 0.0, 0.0, 0.0, 0.0, 0.0, 0.02, 0.0, 0.0, 0.0, 0.0], "other_optical_frequencies_cm-1": [73, 107, 128, 169, 227, 269, 308, 398, 513, 552, 561, 787, 921, 1011, 1050, 1089, 1161, 1203, 1227, 1332, 1348, 1406, 1452, 1618, 3001, 3020, 3431, 3499, 3522], "highest_polar_longitudinal_frequency_cm-1": 3524}, "ground_state": {"method": "r²SCAN+rVV10", "program": "dft", "energy_above_hull_meV_per_atom": 130, "magnetic_order": "none"}, "notes_on_the_results": {"notes": ["Of the 1.40 that the ions add to the mean permittivity, 0.21 comes from the vibration at 71 cm⁻¹ (kinetic energy 66% Br and 11% C) and 0.15 from that at 107 cm⁻¹ (29% Br, 22% N, 22% O and 13% Na). The polar vibrations' mean frequency, weighted by what each adds and taken over inverse squares, is 132 cm⁻¹.", "The lowest optical vibration's kinetic energy is 43% C, 25% N, 11% H and 10% O, and the highest one's 92% H."], "on_the_method": {"known_error": "In our tests against measurements, in r²SCAN, electronic permittivities of main-group and closed-shell compounds were typically 4% too high (65 crystals), and static ones under 20 were 4% off (85, mostly measured at room temperature), but no tested crystal was molecular or hydrogen-bonded."}}, "run_times": {"this_property": ["r²SCAN+rVV10 finite-difference Γ-point phonons with their ground state (58 atoms, 3×3×3 k-mesh): 5.7 min on 16 vCPUs (AMD EPYC).", "r²SCAN DFPT permittivity and Born charges with their ground state (58 atoms, 3×3×3 k-mesh, further k-points of its own for the field's response): 21 s on 16 vCPUs (AMD EPYC).", "Together these used 97 vCPU-minutes."]}}